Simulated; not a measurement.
{"material": "Au₃Cu on GaN(0001)", "family": "contacts to nitride semiconductors", "design": {"semiconductor": "GaN", "face": "(0001)", "contact": "Au3Cu"}, "name": "Au₃Cu on GaN(0001)", "semiconductor": "GaN", "semiconductor_face": "(0001)", "contact": "Au3Cu", "contact_structure": "relaxed from COD 1510492", "contact_space_group": "Pm-3m", "spin": "none, so any magnetic order is left out", "terminating_element": null, "segregated_element": null, "method": "Periodic cells of alternating semiconductor and contact, each with two interfaces and its own orientation of the contact, which takes the strain. The learned potential PET-MAD chose each cell's endings and arrangement. Our DFT code then relaxed all but the semiconductor's middle in r²SCAN (PAW, 480 eV). A barrier joins r²SCAN's Fermi level to the bulk's HSE06 band edges through the electrostatic potential in that middle, with spin–orbit coupling in the valence edge. It is the named face's, and the interface energy is the mean of that face's and the opposite one's. The interface energy is against the bulk semiconductor and the strained contact, whose strain energy is the learned potential's, at the chemical potentials given, which are in the middle of any range that is left free, and against the pure element for any added atoms. That with no reservoir has each cell at the potentials that favour it least, of those that the two crystals allow. A relaxation has settled once its forces are under 0.12 eV/Å and the next step promises under 0.03 eV, or once they are under 0.35 eV/Å and two steps have gained under 0.03 eV.", "check_against_measurements": {"summary": "This method failed its comparison with measurements on such contacts. Against published electron barriers of 13 contacts on GaN and AlN, it was 1.16 eV off (root mean square), though studies of n-type and p-type layers differ by more than that among themselves. Within one study, the difference between two contacts was 1.00 eV off, which is worse than the 0.42 eV of predicting none. AlGaN₂, BN, most compounds and interface energies are unchecked. That comparison came before the search was made to favour stoichiometric faces, and a rerun of most of its cases was still worse than predicting none. The calculated gaps of GaN and AlN are 3.15 and 5.61 eV, against a measured 3.43 (Liu et al., MRS Proceedings) and 6.02 (Physical Review B 82, 075208, 2010). So these values are this method's, and aren't known to be a real contact's.", "properties": {}}, "notes": ["on this polar face the barrier is rough, as the potential's slope in the semiconductor's middle is followed in a straight line to the face", "every interface is clean and at 0 K; the search lets the outer 3 to 4 Å of each crystal mix, which for a reactive metal can take up most or all of the contact, as that may be only 11 Å thick", "the search is short and can miss the lowest arrangement, and the barriers have no image lowering or band bending", "the k-mesh is shifted to leave out the zone's centre, so states at a band's very edge aren't sampled; a negative barrier means that the Fermi level lies in the band, and its size is rough", "VASP supplied the band edges' small steps from the k-mesh to the true extrema, and the spin–orbit shift", "in choosing the cells, any more or less N than a stoichiometric face has was priced at whichever end of the semiconductor's range of chemical potentials favours it least", "the search could add or remove outer atoms, so the element that meets the contact needn't be the one that usually ends this face"], "electron_barrier_eV": 0.92, "hole_barrier_eV": 2.23, "hse06_band_gap_eV": 3.15, "interface_energy_J_per_m2": 1.3, "interface_energy_with_no_reservoir_J_per_m2": 1.31, "values_are": "means over the cells", "cells_without_a_result": 0, "barrier_standard_error_eV": 0.19, "barrier_standard_error_is": "from the 0.27 eV by which such a contact's cells usually scatter", "chemical_potentials_against_the_elements_eV": {"Ga": -0.65, "N": -0.65, "Au": -0.01, "Cu": -0.05}, "cells": [{"contact_face": "(111)", "contact_strains_percent": [-2.6, -2.6], "area_angstrom2": 26.4, "formula": "Au16Cu7Ga27N27", "electron_barrier_eV": 0.91, "hole_barrier_eV": 2.24, "interface_energy_J_per_m2": 1.3, "rough_electron_barrier_at_the_opposite_face_eV": 2.77, "k_mesh": [6, 6, 1], "largest_force_eV_per_angstrom": 0.032, "relaxation_settled": true, "thickest_mixed_layer_angstrom": 0.0, "contact_atoms": 23, "contact_atoms_over_3.6_angstrom_from_the_semiconductors": 16, "structure_from_the_learned_potential": {"lattice_angstrom": [[0.0, 5.523, 0.0], [-4.783, -2.761, 0.0], [1.774, 2.452, 37.696]], "species": ["Cu", "Au", "Au", "Au", "Au", "Cu", "Cu", "N", "N", "N", "Ga", "Ga", "Ga", "N", "N", "N", "Ga", "Ga", "Ga", "N", "N", "N", "Ga", "Ga", "Ga", "N", "N", "N", "Ga", "Ga", "Ga", "N", "N", "N", "Ga", "Ga", "Ga", "N", "N", "N", "Ga", "Ga", "Ga", "N", "N", "N", "Ga", "Ga", "Ga", "N", "N", "N", "Ga", "Ga", "Ga", "N", "N", "N", "Ga", "Ga", "Ga", "Au", "Au", "Au", "Cu", "Au", "Au", "Au", "Cu", "Cu", "Au", "Au", "Au", "Cu", "Au", "Au", "Au"], "cartesian_positions_angstrom": [[-0.214, 0.304, -15.052], [-2.58, 1.616, -14.689], [-2.58, -1.137, -14.78], [-0.177, 3.005, -14.67], [-4.623, 2.279, -12.691], [-1.881, 3.098, -12.55], [-3.04, 0.027, -12.544], [-1.606, 2.775, -10.675], [-3.173, 0.005, -10.649], [-4.778, 2.749, -10.602], [-0.004, 1.857, -10.122], [-1.6, 4.598, -10.036], [-3.164, 1.836, -10.041], [-4.782, -0.918, -8.113], [-1.594, 4.601, -8.067], [-3.182, 1.841, -8.07], [-4.78, -2.753, -7.476], [-3.194, -0.003, -7.469], [-1.585, 2.758, -7.465], [-3.188, -0.001, -5.501], [0.001, 0.003, -5.505], [-1.591, 2.759, -5.499], [0.002, 1.841, -4.874], [-1.592, -0.92, -4.88], [-3.188, 1.842, -4.879], [0.0, 1.841, -2.917], [-1.594, -0.92, -2.917], [-3.188, 1.841, -2.917], [-3.188, 0.0, -2.277], [0.0, 0.0, -2.277], [-1.594, 2.761, -2.277], [-3.188, 0.0, -0.32], [0.0, 0.0, -0.32], [-1.594, 2.761, -0.32], [0.0, 1.841, 0.32], [-1.594, -0.92, 0.32], [-3.188, 1.841, 0.32], [0.0, 1.841, 2.277], [-1.594, -0.92, 2.277], [-3.188, 1.841, 2.277], [-3.188, 0.0, 2.917], [0.0, 0.0, 2.917], [-1.594, 2.761, 2.917], [-3.191, 0.0, 4.882], [-0.002, -0.002, 4.881], [-1.594, 2.761, 4.877], [-0.004, 1.841, 5.505], [-1.596, -0.924, 5.504], [-3.186, 1.843, 5.504], [-1.596, 4.595, 7.471], [-3.186, 1.843, 7.471], [-0.008, 1.842, 7.471], [-3.191, -0.001, 8.076], [-0.002, -0.001, 8.079], [-1.597, 2.761, 8.108], [-3.193, -0.002, 10.03], [-0.005, -0.002, 10.038], [-1.599, 2.759, 10.113], [-1.602, -0.904, 10.706], [-4.77, -0.929, 10.704], [-3.208, 1.827, 10.705], [-3.928, 1.417, 13.14], [-1.606, -0.068, 13.138], [-4.055, -1.336, 13.14], [-1.602, 2.768, 13.337], [-3.2, 2.792, 15.624], [-0.777, 4.134, 15.622], [-0.826, 1.366, 15.631], [-3.195, 0.008, 15.685], [-0.009, 0.009, 18.044], [-0.012, 2.773, 18.065], [-2.397, -1.368, 18.041], [-2.404, 1.398, 18.073], [-1.585, 2.717, 20.522], [-1.576, -0.049, 20.454], [-3.981, 1.35, 20.51], [-3.982, -1.435, 20.443]]}, "structure_relaxed_in_r2scan": {"lattice_angstrom": [[0.0, 5.523, 0.0], [-4.783, -2.761, 0.0], [1.753, 2.394, 37.629]], "species": ["Cu", "Au", "Au", "Au", "Au", "Cu", "Cu", "N", "N", "N", "Ga", "Ga", "Ga", "N", "N", "N", "Ga", "Ga", "Ga", "N", "N", "N", "Ga", "Ga", "Ga", "N", "N", "N", "Ga", "Ga", "Ga", "N", "N", "N", "Ga", "Ga", "Ga", "N", "N", "N", "Ga", "Ga", "Ga", "N", "N", "N", "Ga", "Ga", "Ga", "N", "N", "N", "Ga", "Ga", "Ga", "N", "N", "N", "Ga", "Ga", "Ga", "Au", "Au", "Au", "Cu", "Au", "Au", "Au", "Cu", "Cu", "Au", "Au", "Au", "Cu", "Au", "Au", "Au"], "cartesian_positions_angstrom": [[-0.206, 0.302, -15.038], [-2.577, 1.615, -14.688], [-2.569, -1.139, -14.774], [-0.168, 3.007, -14.643], [-4.642, 2.249, -12.674], [-1.884, 3.068, -12.55], [-3.021, 0.061, -12.553], [-1.608, 2.772, -10.681], [-3.177, 0.001, -10.663], [-4.783, 2.75, -10.619], [-0.006, 1.854, -10.119], [-1.604, 4.597, -10.034], [-3.169, 1.835, -10.038], [-4.785, -0.919, -8.121], [-1.596, 4.6, -8.074], [-3.186, 1.838, -8.076], [-4.782, -2.754, -7.472], [-3.196, -0.006, -7.467], [-1.588, 2.756, -7.464], [-3.192, -0.002, -5.502], [0.0, 0.002, -5.505], [-1.592, 2.759, -5.501], [0.0, 1.84, -4.876], [-1.594, -0.92, -4.881], [-3.189, 1.841, -4.881], [0.0, 1.841, -2.917], [-1.594, -0.92, -2.917], [-3.188, 1.841, -2.917], [-3.188, 0.0, -2.277], [0.0, 0.0, -2.277], [-1.594, 2.761, -2.277], [-3.188, 0.0, -0.32], [0.0, 0.0, -0.32], [-1.594, 2.761, -0.32], [0.0, 1.841, 0.32], [-1.594, -0.92, 0.32], [-3.188, 1.841, 0.32], [0.0, 1.841, 2.277], [-1.594, -0.92, 2.277], [-3.188, 1.841, 2.277], [-3.188, 0.0, 2.917], [0.0, 0.0, 2.917], [-1.594, 2.761, 2.917], [-3.19, 0.0, 4.884], [-0.001, -0.0, 4.883], [-1.595, 2.761, 4.877], [-0.004, 1.842, 5.506], [-1.595, -0.924, 5.506], [-3.186, 1.843, 5.506], [-1.596, 4.595, 7.47], [-3.183, 1.845, 7.47], [-0.008, 1.844, 7.47], [-3.19, -0.0, 8.085], [-0.001, -0.0, 8.086], [-1.595, 2.762, 8.119], [-3.191, -0.001, 10.036], [-0.002, 0.002, 10.04], [-1.596, 2.762, 10.12], [-1.598, -0.899, 10.724], [-4.768, -0.928, 10.728], [-3.207, 1.829, 10.72], [-3.912, 1.46, 13.141], [-1.598, -0.039, 13.135], [-4.054, -1.292, 13.153], [-1.587, 2.799, 13.339], [-3.199, 2.808, 15.624], [-0.77, 4.148, 15.623], [-0.828, 1.374, 15.649], [-3.197, 0.013, 15.702], [-0.015, 0.0, 18.024], [-0.021, 2.767, 18.047], [-2.4, -1.372, 18.015], [-2.415, 1.396, 18.057], [-1.6, 2.686, 20.488], [-1.59, -0.086, 20.411], [-3.991, 1.314, 20.469], [-3.995, -1.47, 20.395]]}}, {"contact_face": "(100)", "contact_strains_percent": [-2.6, -6.3], "area_angstrom2": 44.0, "formula": "Au35Cu12Ga45N45", "electron_barrier_eV": 0.94, "hole_barrier_eV": 2.22, "interface_energy_J_per_m2": 1.3, "rough_electron_barrier_at_the_opposite_face_eV": 2.67, "k_mesh": [6, 4, 1], "largest_force_eV_per_angstrom": 0.046, "relaxation_settled": true, "thickest_mixed_layer_angstrom": 0.0, "contact_atoms": 47, "contact_atoms_over_3.6_angstrom_from_the_semiconductors": 36, "structure_from_the_learned_potential": {"lattice_angstrom": [[0.0, 5.523, 0.0], [-7.971, -2.761, 0.0], [-3.922, -2.429, 40.969]], "species": ["Au", "Au", "Au", "Au", "Au", "Au", "Au", "Au", "Cu", "Cu", "Cu", "N", "N", "N", "N", "N", "Ga", "Ga", "Ga", "Ga", "Ga", "N", "N", "N", "N", "N", "Ga", "Ga", "Ga", "Ga", "Ga", "N", "N", "N", "N", "N", "Ga", "Ga", "Ga", "Ga", "Ga", "N", "N", "N", "N", "N", "Ga", "Ga", "Ga", "Ga", "Ga", "N", "N", "N", "N", "N", "Ga", "Ga", "Ga", "Ga", "Ga", "N", "N", "N", "N", "N", "Ga", "Ga", "Ga", "Ga", "Ga", "N", "N", "N", "N", "N", "Ga", "Ga", "Ga", "Ga", "Ga", "N", "N", "N", "N", "N", "Ga", "Ga", "Ga", "Ga", "Ga", "N", "N", "N", "N", "N", "Ga", "Ga", "Ga", "Ga", "Ga", "Au", "Au", "Au", "Au", "Au", "Au", "Au", "Au", "Au", "Cu", "Cu", "Cu", "Au", "Au", "Au", "Au", "Au", "Au", "Cu", "Au", "Cu", "Au", "Cu", "Au", "Au", "Au", "Au", "Au", "Au", "Au", "Cu", "Au", "Cu", "Au", "Cu", "Au"], "cartesian_positions_angstrom": [[-5.583, -1.367, -14.926], [-5.581, 1.394, -14.917], [-2.923, 4.134, -14.754], [-0.27, 4.142, -14.744], [-0.271, 1.385, -14.722], [-2.923, 1.377, -14.714], [-6.736, 0.016, -12.716], [-4.421, 2.801, -12.716], [-1.595, 2.787, -12.618], [-3.019, -0.054, -12.533], [-0.169, -0.026, -12.532], [-1.591, 2.757, -10.676], [-3.174, -0.001, -10.646], [-0.008, -0.0, -10.647], [-6.387, -0.001, -10.614], [-4.765, 2.761, -10.613], [-6.381, 1.854, -10.084], [-4.771, -0.907, -10.082], [-1.59, 4.585, -10.058], [-3.162, 1.831, -10.057], [-0.019, 1.832, -10.055], [-4.782, -0.916, -8.093], [-6.374, 1.845, -8.094], [-1.592, 4.597, -8.077], [-3.182, 1.84, -8.078], [-0.002, 1.84, -8.076], [-4.78, 2.764, -7.478], [-6.375, 0.004, -7.477], [-3.187, -0.002, -7.47], [-7.968, 2.759, -7.47], [-1.592, 2.761, -7.459], [-6.375, 0.0, -5.507], [-3.186, 0.0, -5.502], [-4.783, 2.762, -5.507], [0.001, -0.0, -5.502], [-1.593, 2.76, -5.496], [0.004, 1.841, -4.878], [-4.781, -0.92, -4.879], [-6.375, 1.841, -4.879], [-1.593, 4.602, -4.877], [-3.189, 1.841, -4.878], [0.0, 1.841, -2.917], [-4.783, -0.92, -2.917], [-6.377, 1.841, -2.917], [-1.594, 4.602, -2.917], [-3.188, 1.841, -2.917], [-6.377, 0.0, -2.277], [-3.188, 0.0, -2.277], [-4.783, 2.761, -2.277], [0.0, 0.0, -2.277], [-1.594, 2.761, -2.277], [-6.377, 0.0, -0.32], [-3.188, 0.0, -0.32], [-4.783, 2.761, -0.32], [0.0, 0.0, -0.32], [-1.594, 2.761, -0.32], [0.0, 1.841, 0.32], [-4.783, -0.92, 0.32], [-6.377, 1.841, 0.32], [-1.594, 4.602, 0.32], [-3.188, 1.841, 0.32], [0.0, 1.841, 2.277], [-4.783, -0.92, 2.277], [-6.377, 1.841, 2.277], [-1.594, 4.602, 2.277], [-3.188, 1.841, 2.277], [-6.377, 0.0, 2.917], [-3.188, 0.0, 2.917], [-4.783, 2.761, 2.917], [0.0, 0.0, 2.917], [-1.594, 2.761, 2.917], [-6.378, -0.0, 4.877], [-3.19, -0.001, 4.877], [-4.784, 2.761, 4.877], [-0.001, -0.001, 4.877], [-1.595, 2.761, 4.877], [-0.001, 1.841, 5.503], [-4.784, -0.921, 5.505], [-6.377, 1.841, 5.505], [-1.595, 4.602, 5.504], [-3.189, 1.841, 5.503], [-0.002, 1.841, 7.466], [-3.19, 1.841, 7.468], [-4.785, -0.922, 7.47], [-1.597, 4.601, 7.469], [-6.379, 1.84, 7.471], [-4.784, 2.76, 8.09], [-3.191, 0.002, 8.087], [-0.002, 0.003, 8.087], [-6.381, -0.002, 8.09], [-1.596, 2.759, 8.089], [-0.005, 0.001, 10.054], [-3.192, -0.001, 10.055], [-4.786, 2.754, 10.063], [-1.597, 2.752, 10.059], [-6.382, -0.008, 10.063], [-1.597, 4.598, 10.685], [-6.385, 1.836, 10.694], [-4.783, -0.927, 10.701], [-3.189, 1.829, 10.73], [-0.006, 1.828, 10.738], [-1.535, 1.674, 13.109], [-6.862, -1.124, 13.157], [-4.18, 1.767, 13.174], [-4.208, -0.992, 13.205], [-6.839, 1.643, 13.205], [-1.539, 4.441, 13.217], [-0.203, 3.071, 15.391], [-2.855, 0.34, 15.399], [-5.514, 3.092, 15.399], [-0.201, 0.32, 15.402], [-5.515, 0.333, 15.41], [-2.858, 3.098, 15.401], [-6.841, 1.702, 17.55], [-4.185, 1.72, 17.557], [-4.188, -1.043, 17.557], [-1.528, 4.469, 17.548], [-1.529, 1.708, 17.552], [-6.844, -1.059, 17.553], [-5.517, 0.335, 19.71], [-5.517, 3.094, 19.713], [-2.86, 3.098, 19.698], [-2.867, 0.334, 19.702], [-0.202, 0.33, 19.696], [-0.194, 3.093, 19.7], [-6.841, 1.716, 21.866], [-4.19, 1.722, 21.866], [-4.19, -1.048, 21.864], [-1.53, 4.474, 21.834], [-1.53, 1.713, 21.832], [-6.841, -1.053, 21.863], [-5.517, 0.339, 24.024], [-5.517, 3.106, 24.067], [-2.87, 3.102, 23.99], [-2.888, 0.339, 23.98], [-0.193, 0.338, 23.99], [-0.175, 3.091, 23.979]]}, "structure_relaxed_in_r2scan": {"lattice_angstrom": [[0.0, 5.523, 0.0], [-7.971, -2.761, 0.0], [-3.916, -2.424, 40.907]], "species": ["Au", "Au", "Au", "Au", "Au", "Au", "Au", "Au", "Cu", "Cu", "Cu", "N", "N", "N", "N", "N", "Ga", "Ga", "Ga", "Ga", "Ga", "N", "N", "N", "N", "N", "Ga", "Ga", "Ga", "Ga", "Ga", "N", "N", "N", "N", "N", "Ga", "Ga", "Ga", "Ga", "Ga", "N", "N", "N", "N", "N", "Ga", "Ga", "Ga", "Ga", "Ga", "N", "N", "N", "N", "N", "Ga", "Ga", "Ga", "Ga", "Ga", "N", "N", "N", "N", "N", "Ga", "Ga", "Ga", "Ga", "Ga", "N", "N", "N", "N", "N", "Ga", "Ga", "Ga", "Ga", "Ga", "N", "N", "N", "N", "N", "Ga", "Ga", "Ga", "Ga", "Ga", "N", "N", "N", "N", "N", "Ga", "Ga", "Ga", "Ga", "Ga", "Au", "Au", "Au", "Au", "Au", "Au", "Au", "Au", "Au", "Cu", "Cu", "Cu", "Au", "Au", "Au", "Au", "Au", "Au", "Cu", "Au", "Cu", "Au", "Cu", "Au", "Au", "Au", "Au", "Au", "Au", "Au", "Cu", "Au", "Cu", "Au", "Cu", "Au"], "cartesian_positions_angstrom": [[-5.589, -1.368, -14.859], [-5.583, 1.393, -14.86], [-2.926, 4.12, -14.747], [-0.274, 4.147, -14.727], [-0.276, 1.389, -14.703], [-2.925, 1.363, -14.685], [-6.779, 0.05, -12.694], [-4.395, 2.794, -12.696], [-1.601, 2.812, -12.634], [-3.002, -0.091, -12.537], [-0.188, -0.005, -12.536], [-1.593, 2.758, -10.693], [-3.178, -0.002, -10.656], [-0.009, -0.002, -10.654], [-6.387, 0.0, -10.628], [-4.771, 2.762, -10.627], [-6.384, 1.855, -10.077], [-4.774, -0.906, -10.076], [-1.593, 4.585, -10.056], [-3.164, 1.83, -10.057], [-0.022, 1.831, -10.054], [-4.784, -0.916, -8.101], [-6.375, 1.845, -8.101], [-1.594, 4.596, -8.085], [-3.184, 1.84, -8.088], [-0.004, 1.84, -8.086], [-4.782, 2.764, -7.474], [-6.377, 0.003, -7.473], [-3.188, -0.002, -7.468], [-7.971, 2.759, -7.467], [-1.594, 2.759, -7.457], [-6.377, 0.001, -5.507], [-3.188, -0.001, -5.504], [-4.782, 2.762, -5.508], [0.0, -0.001, -5.503], [-1.594, 2.761, -5.497], [0.001, 1.84, -4.878], [-4.783, -0.92, -4.88], [-6.376, 1.841, -4.88], [-1.594, 4.602, -4.878], [-3.189, 1.84, -4.878], [0.0, 1.841, -2.917], [-4.783, -0.92, -2.917], [-6.377, 1.841, -2.917], [-1.594, 4.602, -2.917], [-3.188, 1.841, -2.917], [-6.377, 0.0, -2.277], [-3.188, 0.0, -2.277], [-4.783, 2.761, -2.277], [0.0, 0.0, -2.277], [-1.594, 2.761, -2.277], [-6.377, 0.0, -0.32], [-3.188, 0.0, -0.32], [-4.783, 2.761, -0.32], [0.0, 0.0, -0.32], [-1.594, 2.761, -0.32], [0.0, 1.841, 0.32], [-4.783, -0.92, 0.32], [-6.377, 1.841, 0.32], [-1.594, 4.602, 0.32], [-3.188, 1.841, 0.32], [0.0, 1.841, 2.277], [-4.783, -0.92, 2.277], [-6.377, 1.841, 2.277], [-1.594, 4.602, 2.277], [-3.188, 1.841, 2.277], [-6.377, 0.0, 2.917], [-3.188, 0.0, 2.917], [-4.783, 2.761, 2.917], [0.0, 0.0, 2.917], [-1.594, 2.761, 2.917], [-6.378, 0.0, 4.88], [-3.19, 0.0, 4.881], [-4.784, 2.762, 4.881], [-0.001, -0.0, 4.881], [-1.596, 2.762, 4.88], [-0.001, 1.842, 5.504], [-4.784, -0.92, 5.507], [-6.378, 1.841, 5.506], [-1.596, 4.602, 5.506], [-3.19, 1.842, 5.505], [-0.002, 1.842, 7.466], [-3.191, 1.843, 7.469], [-4.786, -0.92, 7.472], [-1.597, 4.603, 7.47], [-6.378, 1.841, 7.471], [-4.784, 2.761, 8.1], [-3.192, 0.003, 8.095], [-0.002, 0.003, 8.094], [-6.382, -0.001, 8.1], [-1.596, 2.76, 8.096], [-0.004, 0.004, 10.056], [-3.191, 0.005, 10.061], [-4.787, 2.761, 10.068], [-1.597, 2.762, 10.064], [-6.382, -0.002, 10.068], [-1.598, 4.607, 10.695], [-6.382, 1.841, 10.714], [-4.787, -0.921, 10.722], [-3.186, 1.836, 10.745], [-0.009, 1.832, 10.75], [-1.527, 1.656, 13.095], [-6.862, -1.155, 13.139], [-4.164, 1.805, 13.168], [-4.217, -0.955, 13.21], [-6.821, 1.61, 13.213], [-1.536, 4.423, 13.223], [-0.203, 3.048, 15.374], [-2.857, 0.347, 15.386], [-5.518, 3.093, 15.385], [-0.202, 0.295, 15.401], [-5.515, 0.332, 15.412], [-2.861, 3.104, 15.393], [-6.844, 1.694, 17.53], [-4.188, 1.724, 17.542], [-4.19, -1.038, 17.539], [-1.53, 4.464, 17.533], [-1.531, 1.705, 17.532], [-6.844, -1.067, 17.543], [-5.517, 0.332, 19.699], [-5.517, 3.09, 19.707], [-2.858, 3.1, 19.682], [-2.865, 0.336, 19.693], [-0.204, 0.322, 19.68], [-0.198, 3.086, 19.693], [-6.845, 1.716, 21.856], [-4.189, 1.72, 21.864], [-4.188, -1.049, 21.854], [-1.531, 4.473, 21.84], [-1.531, 1.712, 21.832], [-6.844, -1.054, 21.858], [-5.516, 0.336, 24.007], [-5.517, 3.108, 24.039], [-2.866, 3.102, 23.99], [-2.886, 0.339, 23.976], [-0.196, 0.334, 23.988], [-0.176, 3.087, 23.975]]}}], "run_times": ["structure search with the learned potential PET-MAD, 2 runs (77 to 137 atoms): 259 to 713 s each on 16 vCPUs (AMD EPYC, Intel Xeon).", "r²SCAN relaxation in our DFT code, 2 runs (77 to 137 atoms): 121 to 273 s each on 16 vCPUs (AMD EPYC).", "r²SCAN single point in our DFT code (77 atoms): 249 s on 16 vCPUs (AMD EPYC).", "r²SCAN single point in our DFT code (137 atoms): 349 s on 16 vCPUs (AMD EPYC)."]}